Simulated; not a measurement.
{"formula": "C10H18Cl4CuN4", "space_group": "P-1", "property": "relaxed structure and formation energy", "method": {"name": "r²SCAN+rVV10", "program": "dft", "known_error": "On molecular and organic crystals with hydrogen in our tests, none with a Hubbard U, it put 14 formation energies 0.1 eV per atom below their measured enthalpies, and made volumes 5% too small, on average. Its competing phases and elements may have used any of our builds. Put on one zero, their energies agreed within 0.13 meV per atom in nine of ten, but about one magnetic run in fifty ended in another state."}, "notes": ["The hull is built from a list of measured and predicted phases of these elements, in the same method. Most of those were relaxed by a learned potential and then loosely by DFT, which in a few left the potential's cell as it was.", "In our tests the cohesive energies of 22 transition metals missed by 0.4 eV per atom on average, and a compound carries its elements' errors in proportion.", "The formation energy leaves out zero-point energy, which matters with so much hydrogen, and in our tests those of compounds rich in N–H bonds lay 0.06 to 0.19 eV per atom below their measured enthalpies.", "The cohesive energy is relative to free atoms, and not to free molecules.", "An organic compound can lie far above the hull and still keep, since its bonds change only over high barriers.", "The groups are judged by their atoms' distances, and leave out bonds to metals.", "A label such as N1 counts that element's sites, in the structure's order.", "The formation energy is relative to N₂ molecules, H₂ molecules, fcc Cu, graphite and Cl₂ molecules.", "Our list of phases has no other structure of this formula, so none was compared.", "r²SCAN binds monovalent Cu in halides too weakly against divalent Cu and the metal, by 0.3 to 0.5 eV for each Cu atom in our tests against measurement. So it makes the real CuCl, CuBr and CuI unstable, and halides with less Cu too stable.", "Without a U, the gap in r²SCAN+rVV10 of a compound with moments on an open d shell can be several times too narrow.", "r²SCAN+rVV10 can choose the wrong magnetic order, or give one to a crystal that really has none."], "caution": "Some of these results are doubtful; see the notes after them.", "values": {"formation_energy_eV_per_atom": -0.294, "energy_above_hull_meV_per_atom": 182, "cohesive_energy_eV_per_atom": 4.29, "band_gap_eV": 1.23, "gap_is_direct": true, "least_direct_gap_eV": 1.23, "density_g_per_cm3": 1.69, "volume_Å3_per_atom": 10.59, "magnetic_order": "ferromagnetic", "kind_of_order_is_decided_in_this_method": false, "net_moment_μB_per_formula_unit": 1.0, "covalent_groups_of_non_metals_per_formula_unit": {"C5H9N2": 2}, "dimensions_of_bonding": 0, "is_polar": false, "nearest_neighbours_Å": {"N–H": 1.02, "H–C": 1.07, "N–C": 1.34, "H–Cl": 2.14, "Cu–Cl": 2.23}, "neighbours": {"N1, N2, N3 and N4": "1 H at 1.02 to 1.03 Å and 2 C at 1.34 to 1.38 Å (C–N–C 110°)", "H1, H2, H3, H5, H6, H7, H8, H10, H12, H13, H15, H16, H17 and H18": "1 C at 1.07 to 1.10 Å", "H4, H11 and H14": "1 N at 1.02 to 1.03 Å, facing 1 Cl at 2.14 to 2.22 Å (N–H···Cl 155 to 162°)", "H9": "1 N at 1.02 Å, facing 1 Cl at 2.28 Å (N–H···Cl 142°)", "Cu": "4 Cl (1 at 2.23, 2 at 2.25 and 1 at 2.26 Å) [CuCl₄, with angles of 96 to 141°]", "C1 and C6": "2 N at 1.34 Å (106° apart) and 1 C at 1.48 Å", "C2 and C8": "3 H at 1.09 Å and 1 C at 1.52 to 1.53 Å", "C3 and C5": "2 H at 1.09 to 1.10 Å (106 to 107° apart) and 2 C at 1.48 to 1.53 Å (C–C–C 112 to 113°)", "C4, C7, C9 and C10": "1 H at 1.07 to 1.08 Å, 1 C at 1.36 Å and 1 N at 1.38 Å (C–C–N 106 to 107°)", "Cl1, Cl2 and Cl3": "1 H at 2.14 to 2.22 Å (bonded to another atom) and 1 Cu at 2.23 to 2.25 Å", "Cl4": "1 Cu at 2.26 Å"}, "lowest_mixture_of_other_formulas": [{"formula": "NH4Cl", "space_group": "P-43m", "share_of_atoms": 0.649, "formation_energy_eV_per_atom": -0.706, "structure_is_from": "the Materials Project"}, {"formula": "C", "share_of_atoms": 0.257}, {"formula": "CH4", "space_group": "I-43m", "share_of_atoms": 0.068, "formation_energy_eV_per_atom": -0.258, "structure_is_from": "the Materials Project"}, {"formula": "Cu", "share_of_atoms": 0.027}], "energy_above_that_mixture_meV_per_atom": 182}, "structure": {"cell": {"a": 7.776, "b": 8.969, "c": 11.922, "alpha": 81.18, "beta": 85.05, "gamma": 72.75}, "sites": [["N", "2i", 0.0408, 0.3737, 0.4014], ["N", "2i", 0.1316, 0.7001, 0.4656], ["N", "2i", 0.2237, 0.9353, 0.0347], ["N", "2i", 0.2972, 0.1241, 0.9286], ["H", "2i", -0.0214, 0.2818, 0.051], ["H", "2i", 0.0404, 0.9632, 0.8075], ["H", "2i", 0.0713, 0.7909, 0.747], ["H", "2i", 0.1568, 0.3775, 0.3538], ["H", "2i", 0.1393, 0.0599, 0.2633], ["H", "2i", 0.1368, 0.9655, 0.5675], ["H", "2i", 0.1632, 0.4849, 0.7129], ["H", "2i", 0.1725, 0.1938, 0.6554], ["H", "2i", 0.1793, 0.7467, 0.3899], ["H", "2i", 0.1728, 0.2784, 0.1161], ["H", "2i", 0.1715, 0.8712, 0.0999], ["H", "2i", 0.2842, 0.005, 0.4524], ["H", "2i", 0.3136, 0.2347, 0.5389], ["H", "2i", 0.3105, 0.2344, 0.9011], ["H", "2i", 0.3641, 0.9427, 0.5915], ["H", "2i", 0.386, 0.5822, 0.541], ["H", "2i", 0.3656, 0.7457, 0.94], ["H", "2i", 0.4617, 0.991, 0.803], ["Cu", "2i", 0.411, 0.5613, 0.2064], ["C", "2i", 0.0409, 0.2863, 0.5029], ["C", "2i", 0.0274, 0.1218, 0.2084], ["C", "2i", 0.093, 0.203, 0.0984], ["C", "2i", 0.133, 0.5573, 0.6323], ["C", "2i", 0.2009, 0.1863, 0.5647], ["C", "2i", 0.2029, 0.0903, 0.0232], ["C", "2i", 0.2422, 0.6043, 0.548], ["C", "2i", 0.2492, 0.0146, 0.5423], ["C", "2i", 0.3322, 0.8696, 0.9469], ["C", "2i", 0.3786, 0.9895, 0.8797], ["Cl", "2i", 0.1102, 0.6566, 0.1899], ["Cl", "2i", 0.3333, 0.4756, 0.8991], ["Cl", "2i", 0.4223, 0.3111, 0.277], ["Cl", "2i", 0.4412, 0.7591, 0.2932]], "relaxed_in": "r²SCAN+rVV10", "before_relaxation": {"source": "a measured one from the Crystallography Open Database", "space_group": "P-1", "cell": {"a": 7.992, "b": 9.003, "c": 12.216, "alpha": 79.64, "beta": 84.65, "gamma": 72.15}, "sites": [["N", "2i", 0.0448, 0.365, 0.4037], ["N", "2i", 0.1284, 0.6948, 0.4648], ["N", "2i", 0.2279, 0.9409, 0.0285], ["N", "2i", 0.3018, 0.1294, 0.9237], ["H", "2i", 0.0023, 0.2782, 0.0523], ["H", "2i", 0.024, 0.9412, 0.8165], ["H", "2i", 0.0287, 0.799, 0.7574], ["H", "2i", 0.1392, 0.3702, 0.3653], ["H", "2i", 0.1436, 0.0591, 0.2406], ["H", "2i", 0.1493, 0.9689, 0.5603], ["H", "2i", 0.1544, 0.4955, 0.6998], ["H", "2i", 0.1653, 0.1769, 0.6483], ["H", "2i", 0.1673, 0.735, 0.402], ["H", "2i", 0.1747, 0.2704, 0.1076], ["H", "2i", 0.1811, 0.8891, 0.0823], ["H", "2i", 0.2809, 0.0123, 0.4657], ["H", "2i", 0.2929, 0.2217, 0.5513], ["H", "2i", 0.3113, 0.2219, 0.8976], ["H", "2i", 0.3443, 0.9465, 0.5874], ["H", "2i", 0.3545, 0.5669, 0.5483], ["H", "2i", 0.3657, 0.7709, 0.9309], ["H", "2i", 0.449, 0.9905, 0.8103], ["Cu", "2i", 0.4112, 0.5575, 0.2107], ["C", "2i", 0.0412, 0.2832, 0.5056], ["C", "2i", 0.0432, 0.1239, 0.1994], ["C", "2i", 0.1042, 0.2072, 0.0911], ["C", "2i", 0.1228, 0.5601, 0.6319], ["C", "2i", 0.1942, 0.179, 0.5693], ["C", "2i", 0.2099, 0.0947, 0.0167], ["C", "2i", 0.2322, 0.5989, 0.5488], ["C", "2i", 0.2471, 0.0112, 0.5433], ["C", "2i", 0.3332, 0.8759, 0.9416], ["C", "2i", 0.379, 0.9965, 0.8755], ["Cl", "2i", 0.1179, 0.662, 0.1898], ["Cl", "2i", 0.3385, 0.4807, 0.8923], ["Cl", "2i", 0.4163, 0.3067, 0.2785], ["Cl", "2i", 0.4426, 0.7484, 0.2986]]}}, "measured": ["Measured at an unlisted temperature: a = 7.992 Å, b = 9.003 Å, c = 12.216 Å, α = 79.64°, β = 84.65° and γ = 72.15° (Zhu, Acta Crystallographica E, 2011; COD 2228900). The relaxed volume is 4.7% smaller. In the measured cell, the relaxed fractional coordinates put every atom but H within 0.17 Å of its measured place, and every H within 0.35 Å. A measured place of H is often rough, above all where it was found with X-rays, which hardly see H and put it too near the atom that it is bonded to."], "notes_on_the_results": {"notes": ["DFT reaches this structure both by itself and after a learned potential has taken the relaxation's first steps. No distortion of lower symmetry was looked for, except any that an order of spins or orbitals brings, so the crystal may be unstable against one.", "The lowest orders that were compared lie within 1 meV per magnetic atom of each other, so in this method the crystal would order only below about 10 K, if at all, unless other pairs of spins couple more strongly.", "The strongest bonds, judged by their lengths, form separate C₅H₉N₂ and CuCl₄ groups, and the shortest contact between those is H–Cl at 2.14 Å. Between atoms other than H it is N–Cl at 3.13 Å.", "The magnetic order is undecided, since the lowest states are too close to rank with confidence.", "The band gap is direct, at the zone-boundary point k = (0, 0, 0.5). Both edges of the gap belong to the minority spin. The valence bands are as high at Γ, to within 0.01 eV. Here k is in the reciprocal axes of the conventional cell."]}, "run_times": {"relaxation_and_ground_state": ["The learned potential PET-MAD, first guess at the structure, which DFT may not use (74 atoms): 34 s on 4 vCPUs (Intel Xeon).", "r²SCAN+rVV10 single point, 25 runs: from 6 s (74 atoms, 12 k-points, light settings) to 32 s (74 atoms, 12 k-points, spin-polarised, light settings) on 16 vCPUs, summing to 7.2 min.", "r²SCAN+rVV10 relaxation, 5 runs (74 atoms, spin-polarised): from 33 s (8 k-points, 11 steps) to 4.4 min (60 k-points, 2 steps) on 16 vCPUs, summing to 7.9 min.", "r²SCAN+rVV10 single point with band energies, 2 runs (74 atoms, 60 k-points, spin-polarised): 65 s (bands at 39 k-points) and 4.9 min (bands at 97 k-points) on 16 vCPUs.", "Together these used 5.7 vCPU-hours."]}}